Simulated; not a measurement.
{"formula": "LiGdO2", "space_group": "Pnma", "property": "lattice thermal conductivity", "of": {"temperature_K": 600}, "method": {"name": "the phonons' Boltzmann equation with three-phonon, four-phonon and isotope scattering but none by spins, and wave-like tunnelling between branches, on forces from r²SCAN", "program": "The DFT code, phono3py 4.13 and FourPhonon 1.3, with our own scripts for the force constants", "known_error": "In our tests near 300 K, some in PBEsol, crystals that were too anharmonic for this method or had imaginary modes came out at 0.3 to 4 times the measured value."}, "notes": ["The crystal is taken as perfectly ordered, and any mixing of its elements on one kind of site, as in a solid solution, would usually lower the conductivity, and greatly if their masses differ widely.", "The forces are those of the antiferromagnetic state that was calculated, at 0 K. Heat that the spins carry is left out, and so is their scattering of phonons. That scattering would lower the lattice's part, above all where the spins are disordered. In our test at 300 K, MnF₂, MnO and MnTe, and NiO and Fe₂O₃ with a U, came out at 0.7 to 1.4 times their measured conductivities, but Cr₂O₃ at 3.4 times.", "Wavevectors q are in the reciprocal axes of the conventional cell.", "The remaining notes are on the crystal's structure and ground state.", "The gap in r²SCAN is typically 20 to 30% too narrow, by our tests.", "r²SCAN can choose the wrong magnetic order, or give one to a crystal that really has none."], "caution": "Some of these results are doubtful; see the notes after them.", "structure": {"cell": {"a": 11.358, "b": 3.429, "c": 5.306}, "sites": [["Li", "4c", 0.0646, 0.25, 0.096], ["Gd", "4c", 0.3595, 0.25, 0.045], ["O", "4c", 0.0269, 0.25, 0.7448], ["O", "4c", 0.2019, 0.25, 0.2994]], "relaxed_in": "r²SCAN", "starting_structure": "a calculated one from the Materials Project"}, "values": {"conductivity_W_per_m_K": null}, "ground_state": {"method": "r²SCAN", "program": "dft", "energy_above_hull_meV_per_atom": 0, "magnetic_order": "antiferromagnetic"}, "notes_on_the_results": {"notes": ["The conductivity isn't settled, since at 600 K the calculated widths of its phonons are on average 12.1% of their frequencies, and we trust this perturbation theory only up to 8%. The fitted force constants give no imaginary phonon.", "The solution itself came to 2.38 W/(m K), as a mean over directions. That and the figures below may be far off, and count as no values. In our tests, crystals that were too anharmonic mostly came out at 0.4 to 0.9 times their measured conductivities, but CuI at 4 times. The force constants were fitted to the forces in 86 randomly displaced supercells, with Born charges found by perturbation theory with PBEsol, on the crystal as relaxed in that.", "By direction, the solution came to 2.54 W/(m K) along a, 2.61 along b and 1.97 along c.", "The heat capacity is 3.02 MJ/(m³ K). In displacements as large as classical thermal motion's, the cubic forces are 25% of the harmonic ones. The strongest bonds set that figure, which says little of a loosely held atom. Over all the modes, most of which carry little heat, the phonons' widths are on average 12.1% of their frequencies. Four-phonon collisions make 21% of the scattering of those that carry the heat.", "Half of the heat is carried by phonons below 51 cm⁻¹, and nine tenths below 172, in a spectrum that reaches 685. Half is carried by free paths of over 15 nm, in modes that hold 0.46% of the heat capacity. Half is carried by phonons that are faster than 2.8 km/s, and half by those that live longer than 4.9 ps. These medians follow whichever modes still carry the heat, so more scattering can raise them.", "By frequency, in steps of 50 cm⁻¹ from zero, the shares of the heat are 45, 30, 12, 4, 1, 1, 1 and 2%, with 5% above 400. By branch, counted from the lowest at each wavevector, the first 6 carry 13, 26, 20, 7, 8 and 2%, and the other 42 together 24%.", "These are the 8 modes with the largest shares of the heat on this mesh of 585 wavevectors, each with its number of equivalent wavevectors, its frequency, speed and lifetime, and their joint share: branch 3 at q = (1/5, 0, 0), ×2, 34 cm⁻¹, 5.7 km/s, 35 ps, 6.6%; branch 2 at q = (1/5, 0, 1/9), ×4, 27 cm⁻¹, 2.8 km/s, 52 ps, 4.9%; branch 3 at q = (0, 0, 1/9), ×2, 37 cm⁻¹, 5.2 km/s, 16 ps, 3.3%; branch 2 at q = (1/5, 1/13, 0), ×4, 32 cm⁻¹, 3.3 km/s, 18 ps, 2.4%; branch 2 at q = (1/5, 0, 0), ×2, 20 cm⁻¹, 3.3 km/s, 38 ps, 2.4%; branch 1 at q = (1/5, 0, 0), ×2, 15 cm⁻¹, 2.6 km/s, 61 ps, 2.3%; branch 2 at q = (0, 0, 1/9), ×2, 23 cm⁻¹, 3.2 km/s, 29 ps, 2.2%; branch 3 at q = (1/5, 0, 1/9), ×4, 51 cm⁻¹, 5.3 km/s, 6.1 ps, 2.1%. The modes nearest Γ also stand for the longer waves that the mesh misses, so their shares, and those of the lowest frequencies, depend on the mesh. The four-phonon rates are sampled at random, so the lifetime and share of a mode that is scattered mostly that way can be far off.", "It would be 21% higher without four-phonon scattering, the same with one isotope of each element, and the same by relaxation times. Tunnelling between modes gives 26% of it, or 0.61 W/(m K), which is left out of the shares of the heat above. Our own correction for the longest sound waves, which phono3py's mesh samples poorly, gives 11% of the conductivity. In grains of 100 nm, whose walls scatter every phonon, it is 1.94 W/(m K), or 82% as much. That includes 0.61 W/(m K) of tunnelling, which was calculated again with the walls' scattering added to the modes' widths. Of the heat in those grains, tunnelling aside, half is carried below 70 cm⁻¹ and nine tenths below 299, and the lowest three branches carry 49%. With tunnelling, the conductivity within such a grain is 1.86 W/(m K) along a, 2.39 along b and 1.57 along c. Tunnelling isn't calculated again for the mean values without four-phonon scattering and with one isotope of each element, but is held at 0.61 W/(m K).", "By the fitted force constants, the lowest optical mode at Γ is 56 cm⁻¹, moving the atoms mostly along b, with 83% of its kinetic energy on Gd and 11% on O; and the lowest mode of the waves that double the cell, at q = (1/2, 0, 0), is 36 cm⁻¹, moving the atoms mostly along b, with 82% of its kinetic energy on Gd and 14% on O. Under 40 cm⁻¹ the fit can be off by tens of cm⁻¹, and can hide a weak instability. A mode can be low because its atoms are heavy, so these shares needn't show which atom is held most loosely.", "At 600 K its phonons are strongly damped. Heat then also shifts their frequencies, which is left out, and can change the value by a third or more.", "A separate calculation of its harmonic spectrum, by frozen waves, found no imaginary mode at its own wavevectors."]}, "run_times": {"this_property": ["Drawing of randomly displaced supercells: 1 s on 4 vCPUs (AMD EPYC).", "r²SCAN single point, 82 runs (spin-polarised): from 9 s (80 atoms, 2 k-points) to 66 s (80 atoms, 8 k-points) on 16 vCPUs, summing to 31 min.", "r²SCAN single point, 8 runs (48 atoms, 4 k-points, spin-polarised): 27 to 34 s each on 4 vCPUs (AMD EPYC), summing to 4.0 min.", "PBEsol single point, 2 runs (16 atoms, spin-polarised): 15 s (48 k-points) and 31 s (216 k-points) on 4 vCPUs (AMD EPYC).", "PBEsol relaxation (16 atoms, 48 k-points, spin-polarised, 7 steps): 24 s on 4 vCPUs (AMD EPYC).", "PBEsol single point with band energies, 2 runs (16 atoms, 216 k-points, spin-polarised): 12 s (bands at 14 k-points) and 21 s (bands at 91 k-points) on 16 vCPUs (AMD EPYC).", "PBEsol DFPT permittivity and Born charges with their ground state (16 atoms, 48 k-points, further k-points of its own for the field's response, spin-polarised): 37 s on 16 vCPUs (AMD EPYC).", "phono3py and FourPhonon, phonon Boltzmann transport with three-phonon scattering and randomly sampled four-phonon processes, after a fit of force constants to given forces (16 atoms, 585 three-phonon q-points): 5.6 min on 16 vCPUs (AMD EPYC).", "Together these used 10 vCPU-hours."]}}